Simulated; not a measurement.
{"formula": "BaInSb", "space_group": "Cm", "property": "orbital make-up of the electronic states", "method": {"name": "r²SCAN+rVV10, with Löwdin's projections of the states", "program": "our DFT code", "known_error": "In our tests on 61 crystals, our DFT code and VASP agreed within 0.05 eV on a centre and 1 point on a share nine times in ten, but another choice of orbitals often changes a share by 10 to 60% of itself, and typically moves a centre by 0.1 eV, or by 0.3 for an early metal's d and 0.7 for a metal's p."}, "notes": ["Our DFT code projects the states on free atoms' orbitals, made orthogonal by Löwdin's method, and our own script averages over energy, so counts and shares are approximate.", "A shell's centre is the mean energy of the middle 80% of its filled states, over all its element's atoms, and its marks are the means around their 10% and 90% points. Its count includes its share of the bonds, so a formally empty shell has one too.", "Energies are from the valence-band top, and states are counted down to −17 eV. A shell may have gaps between its marks, so its centre is a mean and needn't be a level. Weight in a distant band can pull a mark far out, and the centre too.", "The shares of the highest filled and the lowest empty state are means over any states that are degenerate with them. Those within 0.3 eV can differ, since a flatter band nearby can outweigh that state.", "The rest of the states lies in shells that aren't named, such as most elements' outer s, or in no orbital, as between the atoms. Most metals' empty p shells aren't projected on, so their neighbours' counts and shares take in part of that weight.", "The empty d shell of Ba is projected on for the shares, and not for the counts.", "The d shell of Ba is wide enough to take in part of the neighbours' states, so its weight in the filled states can be too high.", "These states are calculated without spin–orbit coupling, which would split Ba 5p, In 5p and Sb 5p."], "caution": "The crystal's structure or ground state is in some doubt; see the notes after the results.", "structure": {"cell": {"a": 12.721, "b": 4.931, "c": 7.02, "beta": 108.34}, "sites": [["Ba", "2a", 0, 0, 0], ["Ba", "2a", 0.3688, 0, 0.4315], ["In", "2a", 0.0908, 0, 0.5456], ["In", "2a", 0.6595, 0, 0.8847], ["Sb", "2a", 0.2945, 0, 0.8957], ["Sb", "2a", 0.6571, 0, 0.3371]], "relaxed_in": "r²SCAN+rVV10", "starting_structure": "a calculated one from the Alexandria database"}, "values": {"filled_shells": {"Ba 5p": {"electrons_per_atom": 6.0, "centre_eV": -13.69, "lower_mark_eV": -13.9, "upper_mark_eV": -13.4}, "In 5s": {"electrons_per_atom": 1.5, "centre_eV": -4.53, "lower_mark_eV": -7.9, "upper_mark_eV": -0.7}, "In 5p": {"electrons_per_atom": 2.0, "centre_eV": null, "lower_mark_eV": null, "upper_mark_eV": -0.6}, "Sb 5s": {"electrons_per_atom": 1.6, "centre_eV": -8.67, "lower_mark_eV": -9.7, "upper_mark_eV": -5.3}, "Sb 5p": {"electrons_per_atom": 4.1, "centre_eV": -1.81, "lower_mark_eV": -4.7, "upper_mark_eV": -0.5}}, "shares_within_0.3_eV_of_the_valence_band_top_percent": {"Sb 5p": 52, "Ba 5d": 19, "In 5p": 13, "In 5s": 13, "Sb 5s": 1, "the rest": 3}, "shares_within_0.3_eV_of_the_conduction_band_bottom_percent": {"Ba 5d": 47, "In 5p": 26, "In 5s": 7, "Sb 5p": 7, "Sb 5s": 1, "the rest": 12}, "shares_of_the_highest_filled_state_percent": {"Sb 5p": 53, "In 5p": 21, "Ba 5d": 16, "In 5s": 6, "Sb 5s": 1, "the rest": 3}, "shares_of_the_lowest_empty_state_percent": {"Ba 5d": 49, "In 5p": 29, "In 5s": 5, "Sb 5p": 3, "the rest": 15}}, "ground_state": {"method": "r²SCAN+rVV10", "program": "our DFT code", "energy_above_hull_meV_per_atom": 61, "magnetic_order": "none"}, "notes_on_the_results": {"notes": ["Part of In 5p lies far down, among the s bands, which pull its lower mark down to −9.7 eV, and can pull its centre too, which comes out at −2.87 eV, so neither is given as a value.", "The highest energy at which Ba 5p holds most of the states is −13.52 eV, and the next band begins 3.50 eV above that.", "The remaining notes are on the crystal's structure and ground state.", "Another structure of this formula, one from Alexandria in space group Pnma, lies 61 meV per atom below the crystal.", "In r²SCAN+rVV10, a gap as narrow as this crystal's is often half the real one, or less."]}, "run_times": {"this_property": ["Our DFT code, r²SCAN+rVV10 single point with density of states, 2 runs (6 atoms, 245 k-points, 1,296-point k-mesh for the density of states): 63 to 86 s each on 16 vCPUs.", "Of these, the runs added for the analysis of the shells (methods run: r²SCAN+rVV10) used 17 vCPU-minutes.", "Of these, the runs added for the analysis of the band edges (methods run: r²SCAN+rVV10) used 23 vCPU-minutes.", "A calculation may also rest on runs that weren't added for it."]}}